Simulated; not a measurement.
{"fragment": "Zr(CH3)2Cp2", "formula": "ZrC12H16", "abbreviations": {"Cp": "cyclopentadienyl, C5H5"}, "face": "ZrSi₂(021)", "about": "Part of a network of reactions for the thermal atomic layer deposition of ZrSi2 on itself. The slab was cut from the crystal at rev-vdW-DF2's lattice (a = 3.698, b = 14.789, c = 3.674 Å), and is 8.9 Å thick, with its lowest 56% of atoms held and Si outermost. In rev-vdW-DF2 it had the lowest surface energy, by only 2.8%, of 36 endings of 9 low-index faces that aren't polar, each in its smallest cell, at chemical potentials midway between those of the film's equilibria with its two neighbouring solids. In rev-vdW-DF2's tests of this slab with Cl, CO and an adatom, a finer k-mesh than the energies' moved an energy of adsorption by up to 0.02 eV (1.3%), a wider cell (where the site was the same) by 0.03 eV (2.3%), and more held layers by 0.10 eV (7.1%), where the percentages are of those energies' mean size. By rev-vdW-DF2's static energies this ending would take up more Si even at the film's Si-poor limit, so a lone fragment here binds to a face that would probably be partly covered.", "method": "Plane-wave PAW DFT. rev-vdW-DF2 made the structures and vibrations, from starts that learned potentials proposed, and r²SCAN+rVV10, optB88-vdW and RPBE are single points on those structures. optB88-vdW is close kin to rev-vdW-DF2, so their agreement shows little, and RPBE has no dispersion, so it binds large fragments too weakly. A star marks what is adsorbed. Each fragment is alone in its cell on a clean face, where a film that grows is crowded and rough. Energies are electronic, with no zero-point energy unless they say so. The slab is Zr30Si60, with its lowest 50 atoms held, in a cell of 1.53 nm² by 30 Å, with a dipole correction. Its k-mesh is 2×2 shifted for structures and 2×2 shifted for energies, which are extrapolated from a Gaussian smearing of 0.2 eV. Each energy had a search for lower electronic states. rev-vdW-DF2's also tested for a magnet, and the other methods have spin only where it found one. Free molecules and solids were relaxed in rev-vdW-DF2 too, in cells and meshes of their own, and each method has one cutoff for them and the slab. Atoms count as bonded within 1.22 times the sum of their covalent radii plus 0.1 Å, and hollows of different stacking aren't told apart. Wavenumbers are with the slab held still, so by the reduced mass the stretch of a bond to one of its atoms is too low, by up to about half where that atom is much the lighter.", "search": "The learned potential PET-MAD relaxed 112 starts, which were made by bringing the free molecule down onto the face, so a form that lies behind a barrier isn't among them. It then tried 96 changes to the lowest. Another learned potential relaxed 144 more starts. DFT relaxed 4 of the proposed structures. Its metal stayed off the slab. ", "known_errors": ["Against 9 binding energies of H, O and small molecules on Ru, Rh and Ir, derived from measurements, the mean absolute error was 0.33 eV (29% of the mean size) in rev-vdW-DF2, 0.49 (43%) in r²SCAN+rVV10, 0.33 (29%) in optB88-vdW and 0.29 (25%) in RPBE. In rev-vdW-DF2, all of them were too strong. RPBE's error is mostly that of NH₃ and two alkanes, which it binds too weakly or not at all. In rev-vdW-DF2, 7 differences between them of over 0.2 eV (0.61 on average) were 25% off, and 100% had the right sign. So rev-vdW-DF2 missed our pass mark (0.2 eV and 25%, with differences under 50% off and 85% right in sign). Trends between faces are barely tested. No measured case had a halogen, a precursor or a large ligand, or was on Mo or a compound.", "In all 26 whole reactions that were checked against tabulated enthalpies (of metal halides, carbonyls and RuO₄), all four methods put the way from the gaseous precursor to the film too far uphill, by a mean 1.6 to 1.9 eV a molecule (47% to 57% of the mean size). Their spread doesn't show this error, and how it's shared among the steps is unknown.", "A random 75 early fragments were searched again, about three times as hard and from another seed. In rev-vdW-DF2 that found a state over 0.1 eV lower (3% of a mean formation energy) in 6 of them, by at most 0.8 eV. The larger ones among them had had about 50 to 65 starts on PET-MAD, where later ones have 112."], "adsorption_energy_eV": {"reaction": "Zr(CH3)2Cp2(g) → Zr(CH3)2Cp2*", "rev-vdW-DF2": -1.24, "r²SCAN+rVV10": -1.41, "optB88-vdW": -1.27, "RPBE": 0.08, "range": "1.49 eV, 149% of their mean size (0.17 eV without RPBE)", "signs": "differ, but only by RPBE's"}, "formation_energy_eV": {"reaction": "Zr(solid) + 12 CH4(g) → Zr(CH3)2Cp2* + 16 H2(g)", "rev-vdW-DF2": 9.65, "r²SCAN+rVV10": 10.72, "optB88-vdW": 9.43, "RPBE": 12.68, "range": "3.25 eV, 31% of their mean size (1.29 eV without RPBE)", "signs": "agree"}, "desorption": {"about": "Whole, by detailed balance with an ideal gas, assuming that every collision sticks with no barrier, on 15 sites a nm². It may react sooner. The adsorbate's atoms vibrate harmonically on a rigid slab, with imaginary modes and those under 50 cm⁻¹ raised to that, which understates the entropy of what is loosely bound.", "°C": [200, 300, 400], "rev-vdW-DF2_zero_point_change_on_adsorbing_eV": 0.05, "free_energy_of_adsorption_at_10_Pa_eV": {"rev-vdW-DF2": [0.23, 0.53, 0.82], "r²SCAN+rVV10": [0.06, 0.35, 0.64], "optB88-vdW": [0.19, 0.49, 0.78]}, "log10_rate_constant_per_s": {"rev-vdW-DF2": [6.2, 8.3, 9.8], "r²SCAN+rVV10": [4.3, 6.7, 8.4], "optB88-vdW": [5.8, 8.0, 9.5], "range": [1.9, 1.6, 1.4]}, "unbound_at_this_structure_or_too_weakly_bound_for_a_rate_in": ["RPBE"]}, "in_rev-vdW-DF2": {"bonded": "C to 1 Si and 1 Zr; H to 1 Zr", "bonds_to_the_slab_Å": {"C2–Si(s)": [1.98], "C2–Zr(s)": [2.83], "H5–Zr(s)": [2.35]}, "own_bonds_Å": {"Zr1–C2": 2.53, "Zr1–H3": 2.29, "Zr1–H4": 2.35, "Zr1–C6": 2.27, "Zr1–C10": 2.49, "Zr1–C12": 2.52, "C10–C12": 1.42, "Zr1–C14": 2.53, "C12–C14": 1.42, "Zr1–C16": 2.52, "C14–C16": 1.42, "Zr1–C18": 2.48, "C10–C18": 1.43, "C16–C18": 1.42, "Zr1–C20": 2.48, "Zr1–C22": 2.5, "C20–C22": 1.43, "Zr1–C24": 2.54, "C22–C24": 1.42, "Zr1–C26": 2.53, "C24–C26": 1.42, "Zr1–C28": 2.51, "C20–C28": 1.42, "C26–C28": 1.42}, "bader_charge_e": -0.11, "bader_charges_e": {"Zr1": 1.95, "C2": -0.75, "C6": -0.45, "C10": -0.15, "C12": -0.15, "C14": -0.15, "C16": -0.11, "C18": -0.17, "C20": -0.17, "C22": -0.15, "C24": -0.15, "C26": -0.15, "C28": -0.13}, "work_function_eV": {"clean": 4.93, "with_it": 3.32}, "d_band_centre_of_the_bonded_atoms_when_clean_eV": 1.31, "largest_move_of_a_slab_atom_Å": 0.26, "wavenumbers_cm-1": "24 34 38 49 59 62 74 88 148 154 197 205 229 236 261 270 286 295 308 328 349 441 495 497 596 599 603 605 640 792 796 803 804 814 818 820 828 830 831 837 890 895 908 913 921 999 1002 1009 1010 1048 1052 1053 1057 1112 1120 1121 1133 1246 1247 1288 1353 1356 1358 1363 1365 1382 1388 1421 1423 1427 1429 2692 2766 2875 2893 2970 2983 3086 3098 3098 3112 3131 3135 3146 3149 3156 3161", "poses_and_their_eV_above_it_on_the_structures_mesh": [["C to 1 Si and 1 Zr; H to 1 Zr", 0.0], ["C to 1 Si and 1 Zr", 0.01], ["C to 1 Si and 1 Zr; H to 1 Zr", 0.06]], "structure_Å": "Zr1 0.00 0.00 3.57; C2 -0.27 0.14 1.05; H3 -1.22 0.24 1.64; H4 0.41 -0.69 1.36; H5 0.27 1.12 1.09; C6 2.21 -0.47 3.41; H7 2.36 -1.37 2.77; H8 2.72 0.38 2.92; H9 2.73 -0.67 4.36; C10 -1.81 -1.28 4.70; H11 -2.62 -0.74 5.19; C12 -1.81 -1.75 3.37; H13 -2.61 -1.62 2.63; C14 -0.58 -2.43 3.14; H15 -0.27 -2.90 2.20; C16 0.17 -2.39 4.34; H17 1.16 -2.83 4.48; C18 -0.58 -1.67 5.30; H19 -0.28 -1.48 6.33; C20 -0.17 1.58 5.48; H21 -0.28 1.17 6.48; C22 -1.24 1.91 4.59; H23 -2.30 1.80 4.80; C24 -0.68 2.44 3.41; H25 -1.23 2.78 2.53; C26 0.74 2.42 3.54; H27 1.46 2.75 2.79; C28 1.05 1.90 4.83; H29 2.05 1.77 5.23; Zr(s) 0.85 1.50 -1.16; Si(s) -0.99 -0.56 -0.65"}, "run_times": ["a search for a fragment's poses with the learned potential PET-MAD (119 atoms): 1,469 s on 16 vCPUs (Intel Xeon).", "relaxations with a learned potential, and not DFT (119 atoms): 35 s on one shared H100.", "rev-vdW-DF2 relaxation of a slab, 5 runs (90 to 119 atoms): 52 to 609 s each on 16 vCPUs (AMD EPYC, Intel Xeon).", "rev-vdW-DF2 single point on a slab, with a search for lower electronic states, 3 runs (90 to 119 atoms): 37 to 309 s each on 16 vCPUs (AMD EPYC, Intel Xeon).", "r²SCAN+rVV10 single point on a slab, with a search for lower electronic states, 2 runs (90 to 119 atoms): 193 to 283 s each on 16 vCPUs (Intel Xeon).", "optB88-vdW single point on a slab, with a search for lower electronic states, 2 runs (90 to 119 atoms): 37 to 152 s each on 16 vCPUs (AMD EPYC, Intel Xeon).", "RPBE single point on a slab, with a search for lower electronic states, 2 runs (90 to 119 atoms): 28 to 56 s each on 16 vCPUs (AMD EPYC, Intel Xeon).", "rev-vdW-DF2 force constants of an adsorbate by finite differences in the DFT code, 5 runs (119 atoms): 619 to 2,034 s each on 16 vCPUs (AMD EPYC, Intel Xeon)."]}